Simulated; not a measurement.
{"property": "how strain changes a hop's barrier", "host": "bcc Ta", "formula": "Ta", "defect": "vanadium on a site of Ta paired with a vacancy of Ta", "symbol": "V_Ta–v_Ta", "method": "Plane-wave PAW DFT in our DFT code, in a supercell of 128 sites with 4×4×4 k-points, Methfessel–Paxton smearing of 0.2 eV and the defect's own symmetry, at 0 K and without vibrations, dispersion or spin–orbit coupling. The starts are the lowest form and the highest saddle of the lowest path for long-range travel that a search with elastic bands had found in r²SCAN, without strain and with an older build. That path keeps the vacancy within 4.7 Å of the guest. PBEsol relaxed the atoms to 0.005 eV/Å without strain, and to 0.01 at each strain of the series. The saddle, to twice those forces, came from a minimum-mode search on 2×2×2 k-points that tested its curvature and order once but not its ends, and was mostly followed by relaxations across that mode and our own Newton steps along it. r²SCAN and RPBE each moved the atoms again, without strain. Each method has its own lattice and elastic constants, and its cutoff's middle is 390 eV in PBEsol, 450 eV in r²SCAN and 390 eV in RPBE. Each relaxed cell was searched for lower electronic states of that symmetry. A strained one starts from the unstrained structure and magnetic order, so another form may come lower under strain. Dipoles come from the stress less the perfect supercell's, averaged over the defect's own symmetry.", "known_error": "This kind missed its check against measurements. The main methods missed five measured migration volumes, all small and four of them in metals, by 93% of their mean size on average, and one in its sign. PBEsol came within 15% on average of ten activation volumes of diffusion in Cu, Ag, Au and Al, but those are mostly the vacancy's formation. Five interstitials' anisotropies at rest in bcc metals came within 4% on average, though four were measured only as one range. No compound or saddle's anisotropy was checked. The k-mesh suits the barrier and the migration volume, in which its error mostly cancels, but is coarse for each state's own relaxation volume and dipole. ", "definitions": "Strain and stress are positive in tension. The conventional cell's a lies along x and its b in the plane of x and y, and tensors are listed as xx, yy, zz, yz, xz and xy. The elastic dipole is minus the formation energy's slope in the strain, with the atoms' chemical potentials fixed. The relaxation volume is that energy's slope in the pressure, where 1 Å³ is 6.24 meV/GPa. It's the crystal's change of volume at a fixed number of sites. An atom's listed neighbours are only its nearest, and may leave out bonds that are over about a tenth longer. So these volumes and the series leave out the new site that a vacancy's atom may take elsewhere, which its formation volume and enthalpy would include. The barrier is the saddle's energy over the lowest form's, which needn't lie beside it, and leaves out the defect's formation. The migration dipole is the saddle's less the mean over the lowest form's orientations, and a positive migration volume means that pressure raises the barrier. Under biaxial strain the crystal is a film on the named plane with a free face, and under uniaxial stress a bar along the named direction with free sides, both by linear elasticity. Slopes are for the printed orientation under each equivalent plane or direction. The series takes at each sign the one that lowers the energy most, as if the defect could turn, and does so for the form and the saddle separately, so it gives the easiest copy of this hop, which needn't be enough for long-range travel. The barrier's slopes hold only while a strain splits the lowest form's orientations by less than kT.", "notes": ["Another saddle on the path lay within 0.15 eV of this one, and could become the highest under strain."], "host_crystal": {"space_group": "Im-3m", "a_b_c_Å": {"PBEsol": [3.281, 3.281, 3.281], "r²SCAN": [3.304, 3.304, 3.304], "RPBE": [3.339, 3.339, 3.339]}, "volume_per_atom_Å3": {"PBEsol": 17.65, "r²SCAN": 18.04, "RPBE": 18.61}, "bulk_modulus_GPa": {"PBEsol": 206, "r²SCAN": 201, "RPBE": 186}, "elastic_constants_in_PBEsol_GPa": {"C11": 286, "C12": 166, "C44": 77}}, "lowest_form": {"structure_in_PBEsol": {"point_group_within_0.04_Å": "4mm", "in_words": "One V has 8 Ta at 2.72 to 2.81 Å, and lies on a site of Ta, which in the perfect crystal has 8 neighbours at a mean 2.84 Å. A site of Ta, which in the perfect crystal has 8 neighbours at a mean 2.84 Å, is empty, with 8 Ta at 2.66 to 2.68 Å from its middle.", "nearest_atoms_Å": ["V -1.71 0.00 0.00", "Ta 0.12 1.51 -1.51", "Ta 0.12 1.51 1.51", "Ta 0.12 -1.51 -1.51", "Ta 0.12 -1.51 1.51", "Ta 3.25 1.55 -1.55", "Ta 3.25 1.55 1.55", "Ta 3.25 -1.55 -1.55", "Ta 3.25 -1.55 1.55", "Ta -3.17 -1.62 -1.62", "Ta -3.17 -1.62 1.62", "Ta -3.17 1.62 -1.62", "Ta -3.17 1.62 1.62"]}, "change_in_the_cell's_moment_μB": {"PBEsol": 0.0, "r²SCAN": 1.5, "RPBE": 0.0}, "guest's_moment_μB": {"PBEsol": 0.0, "r²SCAN": 1.4, "RPBE": 0.0}, "Bader_charges_and_volumes_in_PBEsol": "V +0.23 e and 13.1 Å³", "elastic_dipole_eV": {"PBEsol": [-15.6, -16.1, -16.1, 0.0, 0.0, 0.0], "r²SCAN": [-14.6, -15.1, -15.1, 0.0, 0.0, 0.0], "RPBE": [-14.8, -15.0, -15.0, 0.0, 0.0, 0.0]}, "relaxation_volume_Å3": {"PBEsol": -12.4, "r²SCAN": -11.9, "RPBE": -12.9}}, "saddle": {"structure_in_PBEsol": {"point_group_within_0.04_Å": "-3m", "in_words": "One V lies between the sites, with 6 Ta at 2.72 Å. A site of Ta, which in the perfect crystal has 8 neighbours at a mean 2.84 Å, is empty, with 7 Ta at 2.67 to 2.81 Å from its middle. A second has the same distances.", "nearest_atoms_Å": ["V 0.00 0.00 0.00", "Ta -2.36 -2.36 -0.73", "Ta 2.36 -0.73 -2.36", "Ta 2.36 2.36 0.73", "Ta 0.73 -2.36 2.36", "Ta -0.73 2.36 -2.36", "Ta -2.36 0.73 2.36", "Ta -2.39 -2.39 2.39", "Ta 2.39 2.39 -2.39", "Ta 2.49 -0.78 0.78", "Ta -2.49 0.78 -0.78", "Ta -0.78 2.49 0.78", "Ta 0.78 0.78 2.49", "Ta 0.78 -2.49 -0.78", "Ta -0.78 -0.78 -2.49"]}, "change_in_the_cell's_moment_μB": {"PBEsol": 0.0, "r²SCAN": 1.0, "RPBE": 0.0}, "guest's_moment_μB": {"PBEsol": 0.0, "r²SCAN": 1.6, "RPBE": 0.0}, "Bader_charges_and_volumes_in_PBEsol": "V +0.33 e and 14.8 Å³", "elastic_dipole_eV": {"PBEsol": [-13.8, -13.8, -13.8, 0.7, 0.7, -0.7], "r²SCAN": [-12.7, -12.7, -12.7, 0.7, 0.7, -0.7], "RPBE": [-12.7, -12.7, -12.7, 0.3, 0.3, -0.3]}, "relaxation_volume_Å3": {"PBEsol": -10.7, "r²SCAN": -10.1, "RPBE": -11.0}}, "hop": {"largest_moves_between_its_ends": "V by (1.6, 1.6, -1.6) Å", "barrier_eV": {"PBEsol": 0.97, "r²SCAN": 1.02, "RPBE": 0.9}, "migration_dipole_eV": {"PBEsol": [2.2, 2.2, 2.2, 0.7, 0.7, -0.7], "r²SCAN": [2.3, 2.3, 2.3, 0.7, 0.7, -0.7], "RPBE": [2.2, 2.2, 2.2, 0.3, 0.3, -0.3]}, "migration_volume_Å3": {"PBEsol": 1.7, "r²SCAN": 1.8, "RPBE": 1.9}, "slopes_of_the_barrier": {"meV_per_%_of_biaxial_strain": {"(1 1 0), (1 0 -1), (0 1 -1)": {"PBEsol": -35, "r²SCAN": -37, "RPBE": -28}, "(1 -1 0), (1 0 1), (0 1 1)": {"PBEsol": -7, "r²SCAN": -7, "RPBE": -16}}, "meV_per_%_of_strain_under_uniaxial_stress": {"[1 0 0], [0 1 0], [0 0 1]": {"PBEsol": -6, "r²SCAN": -6, "RPBE": -5}}}, "classical_rates_with_an_assumed_prefactor_of_1e13_per_s": {"at_400_°C": {"log10_of_hops_per_s": {"PBEsol": 5.7, "r²SCAN": 5.4, "RPBE": 6.3}, "factor_at_1_GPa_of_pressure": {"PBEsol": 0.83, "r²SCAN": 0.82, "RPBE": 0.82}, "range_of_the_methods_in_decades": 0.9}}}, "agreement_of_the_methods": "Each of the defect's volumes and slopes has 3 methods. Of the 5 that aren't close to zero, they agree on every sign, and their range is a median 10% of the largest size. With PBEsol in VASP at 600 eV, on the same lattice, elastic constants and k-points, the migration volume is 1.8 Å³ against 1.7, which differs by 0% of the host's volume per atom. Its dipole's components change by up to 0.1 eV and its principal values by 0.1, of at most 2.9.", "series_in_PBEsol": {"hydrostatic_pressure": {"volume_change_%": [-1.5, 0.0, 1.5], "pressure_GPa": [3.18, 0.0, -3.0], "lowest_form": {"mean_distance_from_V_to_its_8_nearest_Ta_Å": [2.75, 2.764, 2.779], "mean_distance_from_an_empty_site_of_Ta_to_its_neighbours_Å": [2.653, 2.672, 2.691]}, "saddle": {"mean_distance_from_V_to_its_6_nearest_Ta_Å": [2.708, 2.721, 2.736], "mean_distance_from_an_empty_site_of_Ta_to_its_neighbours_less_any_that_has_left_its_site_Å": [2.722, 2.739, 2.756]}, "barrier_eV": [1.002, 0.969, 0.936]}, "biaxial_strain_on_(1 1 0)_unless_another_is_named": {"strain_%": [-2.0, -1.0, 0.0, 1.0, 2.0], "stress_GPa": [-6.45, -3.11, 0.0, 2.81, 5.25], "volume_change_per_unit_strain": 0.96, "lowest_form": {"plane": ["(1 1 0)", "(1 1 0)", null, "(0 1 -1)", "(0 1 -1)"], "mean_distance_from_V_to_its_8_nearest_Ta_Å": [2.746, 2.755, 2.764, 2.775, 2.785], "mean_distance_from_an_empty_site_of_Ta_to_its_neighbours_Å": [2.646, 2.66, 2.672, 2.685, 2.697]}, "saddle": {"plane": ["(1 -1 0)", "(1 -1 0)", null, "(1 1 0)", "(1 1 0)"], "mean_distance_from_V_to_its_6_nearest_Ta_Å": [2.719, 2.72, 2.721, 2.739, 2.757], "mean_distance_from_an_empty_site_of_Ta_to_its_neighbours_less_any_that_has_left_its_site_Å": [2.727, 2.733, 2.739, 2.757, 2.773]}, "barrier_eV": [0.975, 0.974, 0.969, 0.93, 0.878]}, "uniaxial_stress_along_[1 0 0]_unless_another_is_named": {"strain_%": [-1.0, 0.0, 1.0], "stress_GPa": [-1.66, 0.0, 1.61], "volume_change_per_unit_strain": 0.26, "lowest_form": {"direction": ["[0 1 0]", null, "[1 0 0]"], "mean_distance_from_V_to_its_8_nearest_Ta_Å": [2.763, 2.764, 2.769], "mean_distance_from_an_empty_site_of_Ta_to_its_neighbours_Å": [2.67, 2.672, 2.678]}, "saddle": {"mean_distance_from_V_to_its_6_nearest_Ta_Å": [2.719, 2.721, 2.724], "mean_distance_from_an_empty_site_of_Ta_to_its_neighbours_less_any_that_has_left_its_site_Å": [2.736, 2.739, 2.742]}, "barrier_eV": [0.973, 0.969, 0.964]}}, "run_times": ["PBEsol relaxation and search for lower states of the perfect supercell, in our DFT code (128 atoms): 106 s on 32 vCPUs (AMD EPYC).", "PBEsol relaxation and search for lower states, in our DFT code (127 atoms): 897 s on 32 vCPUs (AMD EPYC 9755).", "PBEsol relaxations and searches for lower states under strain of the perfect supercell, in our DFT code, 6 runs (128 atoms): 295 to 1,106 s each on 32 vCPUs (AMD EPYC, Intel Xeon).", "PBEsol relaxations and searches for lower states under strain, in our DFT code, 3 runs (127 atoms): 1,173 to 4,367 s each on 32 vCPUs (AMD EPYC, Intel Xeon).", "PBEsol saddle search, in our DFT code (127 atoms): 5,815 s on 32 vCPUs (Intel Xeon).", "PBEsol saddle search and search for lower states, in our DFT code (127 atoms): 822 s on 32 vCPUs (Intel Xeon).", "PBEsol saddle searches and searches for lower states under strain, in our DFT code, 3 runs (127 atoms): 923 to 3,561 s each on 32 vCPUs (AMD EPYC).", "r²SCAN relaxation and search for lower states of the perfect supercell, in our DFT code (128 atoms): 153 s on 32 vCPUs (AMD EPYC).", "r²SCAN relaxation and search for lower states, in our DFT code (127 atoms): 1,193 s on 32 vCPUs (Intel Xeon).", "r²SCAN saddle search and search for lower states, in our DFT code (127 atoms): 850 s on 32 vCPUs (AMD EPYC).", "RPBE relaxation and search for lower states of the perfect supercell, in our DFT code (128 atoms): 99 s on 32 vCPUs (AMD EPYC).", "RPBE relaxation and search for lower states, in our DFT code (127 atoms): 1,562 s on 32 vCPUs (Intel Xeon).", "RPBE saddle search and search for lower states, in our DFT code (127 atoms): 973 s on 32 vCPUs (AMD EPYC)."]}